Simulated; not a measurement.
{"formula": "KSrInAs2", "space_group": "C2/m", "property": "Bader charges", "method": {"name": "r²SCAN+rVV10, with Bader's analysis of the density", "program": "our DFT code", "known_error": "In our tests on over 100 crystals, our DFT code's and VASP's mean charges of an element differed by 0.01 e in the median, and by about 0.3 e at most, in perchlorates, where our DFT code's match a calculation with all the electrons."}, "notes": ["Sites are numbered by element in the order of the structure's list, and are given only where an element's atoms differ by 0.05 e or more.", "A Bader charge is not an oxidation state: in a salt it's usually smaller, and in an alloy it also counts how the atoms share the space.", "Our own script averages the atoms' charges, and gives any maximum of the density on a bond between two like atoms of a non-metal or metalloid to those atoms."], "caution": "The crystal's structure or ground state is in some doubt; see the notes after the results.", "structure": {"cell": {"a": 16.532, "b": 4.446, "c": 9.748, "beta": 118.47}, "sites": [["K", "4i", 0.1044, 0, 0.4371], ["Sr", "4i", 0.2341, 0, 0.1603], ["In", "4i", 0.4446, 0, 0.1076], ["As", "4i", 0.1181, 0, 0.8011], ["As", "4i", 0.3754, 0, 0.7901]], "relaxed_in": "r²SCAN+rVV10", "starting_structure": "a calculated one from the Alexandria database"}, "values": {"mean_charges_e": {"K": 0.76, "Sr": 1.4, "In": 0.66, "As": -1.41}, "charges_of_unlike_sites_e": {"As1": -1.45, "As2": -1.37}, "mean_basin_volumes_Å3": {"K": 24.7, "Sr": 21.6, "In": 24.4, "As": 42.6}}, "ground_state": {"method": "r²SCAN+rVV10", "program": "our DFT code", "energy_above_hull_meV_per_atom": 47, "magnetic_order": "none"}, "notes_on_the_results": {"notes": ["The remaining notes are on the crystal's structure and ground state.", "In r²SCAN+rVV10, a gap as narrow as this crystal's is often half the real one, or less."]}, "run_times": {"this_property": ["Our DFT code, r²SCAN+rVV10 single point with Bader charges (10 atoms, 120 k-points): 30 s on 4 vCPUs (Intel Xeon)."]}}